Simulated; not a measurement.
{"formula": "Cd4Te2SeS", "space_group": "I-42m", "property": "doping limits", "method": {"name": "r²SCAN+rVV10 supercells of the charged native defects, at one k-point, corrected for their size, and set against HSE06's band edges", "program": "VASP 6.6.1, with our DFT code for the band edges and the permittivity, and pydefect 0.10.1 for the correction", "known_error": "Where two crystals' limits differed by 0.75 eV or more, the one with the lower value had reached the higher measured carrier density in 26 of 26 p-type pairs, mostly against three oxides, and 36 of 47 n-type ones, and in wide gaps the limits can be too hopeful by 0.7 eV or more."}, "notes": ["A limit is the Fermi level at which the first of these native defects costs nothing, and says nothing of whether a dopant dissolves or is shallow.", "The remaining notes are on the crystal's structure and ground state.", "Without spin–orbit coupling, a narrow gap in r²SCAN+rVV10 of a compound of Sb, Te, Hg or Tl can be too wide as well as too narrow.", "With spin–orbit coupling a gap in r²SCAN+rVV10 is usually too narrow, so it needn't be nearer the real one than the gap without."], "caution": "Some of these results are doubtful; see the notes after them.", "values": {"host_band_gap_eV": 1.38, "p_type_limit_above_valence_band_eV": -0.2, "n_type_limit_below_conduction_band_eV": -0.7, "growth_for_these_limits": "the best for each doping"}, "structure": {"cell": {"a": 6.262, "c": 12.422}, "sites": [["Cd", "8i", 0.2426, 0.2426, 0.3871], ["Te", "4d", 0, 0.5, 0.25], ["Se", "2a", 0, 0, 0], ["S", "2b", 0, 0, 0.5]], "relaxed_in": "r²SCAN+rVV10", "starting_structure": "a calculated one from the Alexandria database"}, "ground_state": {"method": "r²SCAN+rVV10", "program": "our DFT code", "energy_above_hull_meV_per_atom": 26, "magnetic_order": "none"}, "notes_on_the_results": {"notes": ["The limits are from vacancies of Cd, Te, Se and S; interstitial Cd, Te, Se and S; the antisites S on Cd, Se on Cd, Te on Cd, Cd on S, Cd on Se and Cd on Te. Net charges are in brackets, with any spin. With its electrons paired, each is taken at its usual charges, or, if it has none, at growing charges of both signs, up to one that is too great for it, and beyond 4 only as far as its ions' full charges lead. Unpaired electrons are tried where one of those states has a level for them. A listed state needn't be the defect's stable one anywhere in the gap, and at a high charge may include carriers that the host traps beside it. The supercell has 48 atoms, and its images lie 11.7 Å apart. There, at one mean-value k-point, away from Γ, VASP relaxed 67 defect structures with PBEsol, and then, with r²SCAN+rVV10, each defect's best at each charge that it held. A relaxation stops, often at its first step in the second functional, once it is predicted to gain under 4 meV more in the first or 8 meV in the second, and that gain is counted. One that runs out of steps may have up to 50 meV left. The size correction (after Kumagai and Oba) uses a static permittivity of 10.2 to 10.3 by axis.", "Aligned by the mean electrostatic potential, HSE06's valence-band top lies 0.25 eV below r²SCAN+rVV10's, and its conduction-band bottom 0.22 eV above r²SCAN+rVV10's, whose gap is 0.91 eV with the supercell's settings. These values leave out spin–orbit coupling, which narrows the ground state's gap by 0.21 eV. The chemical potentials are bounded by the crystal's competing phases, calculated in our DFT code with r²SCAN+rVV10 at 0 K. Any lower form of its own formula is ignored. These energies put the crystal 26 meV per atom above its competing phases of other formulas, which is within the functional's error, so it is taken as level with them, which narrows the chemical potentials' range or fixes them.", "p-type limit: −0.20 eV, counted from the valence-band top into the gap, and so inside the band. Only with the Fermi level there would interstitial Cd (2+) cost nothing. By HSE06's edges that is too near the edge to tell whether p-type doping is hindered. This is with chemical potentials, counted from the elements at 0 K, of −1.03 eV for Cd, 0.00 eV for Te, −0.42 eV for Se and −0.54 eV for S, in equilibrium with elemental Te, solid CdS from the Materials Project, solid CdSe from the Materials Project and solid CdTe from the Materials Project.", "In that growth, with the Fermi level at the valence-band top, the formation energies, in the order in which the donors would pin it, are 0.40 eV for interstitial Cd (2+), 0.70 eV for the Se vacancy (2+), 0.71 eV for the S vacancy (2+), 0.77 eV for Te on Cd (2+), 1.06 eV for the Te vacancy (2+), 2.22 eV for Cd on S (4+), 2.21 eV for Cd on S (3+, spin 1/2), 1.73 eV for Se on Cd (2+), 0.93 eV for Te on Cd (+, spin 1/2), 1.94 eV for Cd on S (2+), 1.98 eV for Cd on Se (2+), 2.15 eV for Cd on Te (2+), 2.45 eV for S on Cd (2+), 1.66 eV for Se on Cd (+, spin 1/2), 2.20 eV for S on Cd (+, spin 1/2), 2.79 eV for Cd on Te (+, spin 1/2), 2.88 eV for Cd on S (+, spin 1/2) and 2.90 eV for Cd on Se (+, spin 1/2). Where a defect costs more at a greater charge, by these energies it never takes that charge with the Fermi level in the gap. Interstitial Cd (2+) has 1 S at 2.61 Å, 1 Se at 2.69 Å and 2 Te at 2.81 Å.", "n-type limit: −0.70 eV, counted from the conduction-band bottom into the gap, and so inside the band. Only with the Fermi level there would the Cd vacancy (2−) cost nothing. This is with chemical potentials, counted from the elements at 0 K, of 0.00 eV for Cd, −1.03 eV for Te, −1.45 eV for Se and −1.57 eV for S, in equilibrium with elemental Cd, solid CdS from the Materials Project, solid CdSe from the Materials Project and solid CdTe from the Materials Project.", "In that growth, with the Fermi level at the conduction-band bottom, the formation energies, in the order in which the acceptors would pin it, are 1.40 eV for the Cd vacancy (2−), 1.54 eV for the Te vacancy (2−), 1.69 eV for the S vacancy (2−), 1.85 eV for the Se vacancy (2−), 2.73 eV for Cd on S (2−), 2.73 eV for Cd on Se (2−), 1.49 eV for the S vacancy (−, spin 1/2), 4.49 eV for Cd on S (3−, spin 1/2), 3.01 eV for interstitial S (2−), 1.51 eV for the Te vacancy (−, spin 1/2), 6.05 eV for Cd on Se (4−), 6.05 eV for Cd on S (4−), 4.54 eV for Cd on Se (3−, spin 1/2), 1.75 eV for the Se vacancy (−, spin 1/2), 3.52 eV for interstitial Se (2−), 2.05 eV for Cd on Se (−, spin 1/2), 2.12 eV for Cd on S (−, spin 1/2), 2.15 eV for the Cd vacancy (−, spin 1/2), 4.70 eV for interstitial Te (2−), 3.04 eV for interstitial S (−, spin 1/2), 3.34 eV for interstitial Se (−, spin 1/2) and 4.24 eV for interstitial Te (−, spin 1/2). Where a defect costs more at a greater charge, by these energies it never takes that charge with the Fermi level in the gap. Around the Cd vacancy (2−), its nearest S (at first 2.57 Å away) moves about 0.05 Å inwards, its nearest Se (at first 2.68 Å away) moves about 0.15 Å inwards, and its 2 nearest Te (at first 2.79 Å away) move about 0.35 Å inwards.", "S on Cd (4+), S on Cd (3+), Se on Cd (4+), Se on Cd (3+), Te on Cd (4+), Te on Cd (3+), Cd on Se (4+), Cd on Se (3+), Cd on Te (4+) and Cd on Te (3+) are left out, since each doesn't hold that charge here, and takes electrons from the valence band or from distant atoms. Cd on Te (2−) and Cd on Te (−) are left out, since each doesn't hold that charge here, and gives electrons to the conduction band or to distant atoms. Whether a defect holds a charge was tested only in PBEsol or r²SCAN, so a state that is left out might be held with the Fermi level between r²SCAN's band edge and HSE06's. Both limits lie beyond r²SCAN's own band edges, so such a state could pin the Fermi level sooner. A hole or an electron in a wide orbital that is made of a band's own states is taken to move with that band's edge from r²SCAN to HSE06. The formation energies above include that change, which is 0.25 eV for the Cd vacancy (−, spin 1/2), 0.44 eV for Cd on S (4−), 0.22 eV for Cd on S (3−, spin 1/2), 0.44 eV for Cd on Se (4−) and 0.22 eV for Cd on Se (3−, spin 1/2). Far inside a band, a charge state that wasn't calculated can form first. So may one that the defect doesn't hold at the band's edge. Such a limit can therefore be too hopeful, by up to about 1 eV."]}, "run_times": {"this_property": ["Our DFT code, r²SCAN single point, 2 runs (8 atoms): 8 s (36 k-points) and 11 s (147 k-points) on 4 vCPUs (Intel Xeon).", "Our DFT code, r²SCAN single point with band energies, 3 runs (8 atoms): from 9 s (5×5×5 k-mesh, bands at 3 k-points) to 32 s (5×5×5 k-mesh, bands at 61 k-points) on 4 vCPUs (Intel Xeon), summing to 52 s.", "Our DFT code, HSE06 single point with band energies (8 atoms, 75 k-points, bands at 1 k-point): 85 s on 16 vCPUs (Intel Xeon).", "Our DFT code, r²SCAN DFPT Γ-point phonons, permittivity and Born charges with their ground state (8 atoms, 5×5×5 k-mesh, 9×9×9 k-mesh for the density and further k-points of its own for the field's response): 3.0 min on 4 vCPUs (Intel Xeon 6975P-C).", "pydefect, finite-size charge corrections, 107 runs: 2 to 3 s each on 4 vCPUs (AMD EPYC), summing to 3.7 min.", "Its runs, timed or not, include those on the perfect crystal, and any on an element, but not those behind its hull of competing phases."]}}